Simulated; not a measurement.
{"formula": "BaTa(PO4)2", "space_group": "C2/m", "property": "magnetic ordering temperature, exchange couplings and magnons", "method": {"name": "r²SCAN fit to collinear orders' energies, with a classical Monte Carlo", "program": "The DFT code and UppASD 6.0.2", "known_error": "On insulators in our tests, it came within a quarter of the measured ordering temperature for 8 of 17, and was mostly too high."}, "notes": ["The couplings are from the energies of collinear orders, with the relaxed crystal held. 10 runs were made, in cells of up to 24 atoms. The k-meshes have 54 to 60 points.", "The Curie–Weiss temperature is much rougher than an ordering temperature, and can have the wrong sign where couplings compete.", "A coupling's neighbours are the number of such pairs that an atom of its first site has, on average.", "With the same couplings, quantum spins S would have mean-field and Curie–Weiss temperatures (S + 1)/S times as large as these classical ones.", "The values leave out spin–orbit coupling.", "The remaining notes are on the crystal's structure and ground state.", "The magnetic orders were compared without spin–orbit coupling, which is strong on Ta, and can change which is lowest.", "r²SCAN can choose the wrong magnetic order, or give one to a crystal that really has none."], "caution": "Some of these results are doubtful; see the notes after them.", "structure": {"cell": {"a": 8.424, "b": 5.249, "c": 7.971, "beta": 95.15}, "sites": [["Ba", "2a", 0, 0, 0], ["Ta", "2c", 0, 0, 0.5], ["P", "4i", 0.3655, 0, 0.7171], ["O", "4i", 0.2272, 0, 0.5753], ["O", "4i", 0.311, 0, 0.8924], ["O", "8j", 0.035, 0.2579, 0.3076]], "relaxed_in": "r²SCAN", "starting_structure": "a calculated one from the Alexandria database"}, "values": {"neel_temperature_K": 8.1, "mean_field_temperature_K": 58, "curie_weiss_temperature_K": -57, "model_keeps_the_order": true, "magnon_bandwidth_meV": 30, "fastest_magnon_speed_km_per_s": 23, "mean_spins_with_what_they_induce_μB": {"Ta": 1.0}, "chief_couplings": [{"pair": "Ta–Ta", "distance_Å": 4.96, "neighbours": 4, "spins": "half opposed", "J_meV": 0.07}, {"pair": "Ta–Ta", "distance_Å": 5.25, "neighbours": 2, "spins": "opposed", "J_meV": -7.32}, {"pair": "Ta–Ta", "distance_Å": 7.97, "neighbours": 2, "spins": "opposed", "J_meV": -0.15}, {"pair": "Ta–Ta", "distance_Å": 9.06, "neighbours": 4, "spins": "half opposed", "J_meV": 0.0}]}, "ground_state": {"method": "r²SCAN", "program": "dft", "energy_above_hull_meV_per_atom": 72, "magnetic_order": "antiferromagnetic"}, "notes_on_the_results": {"notes": ["They are fitted to E = −Σ J e·e over pairs of unit vectors, so a positive J favours parallel spins. There are 4 couplings, out to 9.1 Å, which take in those of longer bonds. The fit has no separate term for 2 bonds within that reach, the shortest at 8.42 Å, so their couplings are either missing or taken in by others. The fit misses the energies by 0.00 meV per spin, where those energies span 15 meV per spin.", "All of one atom's couplings add up to: Ta +15.0 meV. In such a sum each counts as positive where it favours this order. In the model, parallel spins lie 15 meV per spin above this order, with the structure held.", "In the model this order is stable against every small turn, so no spiral, canting or other order lies lower.", "In one direction its order has next to no stiffness, since its layers or chains are hardly coupled or since couplings cancel, and a lone layer or chain of such spins never quite orders. So the Monte Carlo's figure is only an estimate: the temperature at which the order spreads across the finite sample that was simulated, or across one of its layers. Whether and where the real crystal orders would depend on its anisotropy and on quantum fluctuations, which are left out.", "The magnons are from linear spin-wave theory without anisotropy. The long waves' speed in the slowest direction couldn't be settled.", "The remaining notes are on the crystal's structure and ground state.", "Without a U, the gap in r²SCAN of a compound with moments on an open d shell can be several times too narrow."]}, "run_times": {"this_property": ["r²SCAN single point, 10 runs (24 atoms, spin-polarised): from 9 s to 20 s (both of those: 60 k-points) on 16 vCPUs, summing to 2.1 min.", "UppASD, classical Heisenberg Monte Carlo temperature scan with the model's ground state and spin waves (2 spins and 12 couplings per cell, supercells of some thousands of spins): 26 s on 16 vCPUs (AMD EPYC).", "Together these used 41 vCPU-minutes."]}}